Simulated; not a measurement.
{"formula": "Fe3Rh2Pt", "space_group": "P4/mmm", "property": "orbital make-up of the electronic states", "method": {"name": "r²SCAN, with Löwdin's projections of the states", "program": "our DFT code", "known_error": "In our tests on 61 crystals, our DFT code and VASP agreed within 0.05 eV on a centre and 1 point on a share nine times in ten, but another choice of orbitals often changes a share by 10 to 60% of itself, and typically moves a centre by 0.1 eV, or by 0.3 for an early metal's d and 0.7 for a metal's p."}, "notes": ["Our DFT code projects the states on free atoms' orbitals, made orthogonal by Löwdin's method, and our own script averages over energy, so counts and shares are approximate.", "A shell's centre is the mean energy of the middle 80% of its filled states, over all its element's atoms, and its marks are the means around their 10% and 90% points. Its count includes its share of the bonds, so a formally empty shell has one too.", "Energies are from the Fermi level, and states are counted down to −12 eV. A shell may have gaps between its marks, so its centre is a mean and needn't be a level. Weight in a distant band can pull a mark far out, and the centre too.", "Densities of states are of both spins, and are converged to about 5%, except beside narrow peaks and in dips. Those at the Fermi level are averaged over about 0.1 eV, so beside a steep edge they take in its tail.", "The rest of the states lies in shells that aren't named, such as most elements' outer s, or in no orbital, as between the atoms. Most metals' empty p shells aren't projected on, so their neighbours' counts and shares take in part of that weight.", "These states are calculated without spin–orbit coupling, which would split Pt 5d.", "The remaining notes are on the crystal's structure and ground state.", "r²SCAN puts the magnetic metals Cr, Fe and Co too low in energy beside many of their compounds, so one that has been made can seem unstable, most of all where that element is among its competing phases.", "r²SCAN can give a metal moments that are too large, or that the real one lacks, and can choose the wrong order."], "caution": "The crystal's structure or ground state is in some doubt; see the notes after the results.", "values": {"filled_shells": {"Fe 3d": {"electrons_per_atom": 6.4, "centre_eV": -3.81, "lower_mark_eV": -5.6, "upper_mark_eV": -1.2}, "Rh 4d": {"electrons_per_atom": 8.4, "centre_eV": -3.02, "lower_mark_eV": -5.3, "upper_mark_eV": -1.1}, "Pt 5d": {"electrons_per_atom": 9.1, "centre_eV": -4.01, "lower_mark_eV": -6.2, "upper_mark_eV": -1.7}}, "states_at_the_fermi_level_per_eV_per_atom": 0.52, "mean_states_per_eV_per_atom_in_ranges_from_the_fermi_level": {"−1.5 to 0 eV": 0.83, "−0.3 to 0 eV": 0.38, "0 to 0.3 eV": 0.58, "0 to 1.5 eV": 1.27}, "shares_at_the_fermi_level_percent": {"Fe 3d": 53, "Rh 4d": 25, "Pt 5d": 6, "the rest": 15}, "states_at_the_fermi_level_per_eV_per_atom_of_its_element": {"Fe 3d": 0.55, "Rh 4d": 0.39, "Pt 5d": 0.18}}, "structure": {"cell": {"a": 2.816, "c": 10.162}, "sites": [["Fe", "1a", 0, 0, 0], ["Fe", "2g", 0, 0, 0.3248], ["Rh", "2h", 0.5, 0.5, 0.1641], ["Pt", "1d", 0.5, 0.5, 0.5]], "relaxed_in": "r²SCAN", "starting_structure": "a calculated one from the Alexandria database"}, "ground_state": {"method": "r²SCAN", "program": "our DFT code", "energy_above_hull_meV_per_atom": 39, "magnetic_order": "antiferromagnetic"}, "notes_on_the_results": {"notes": ["Within 1.5 eV of the Fermi level the density of states, per eV and atom and averaged over about 0.1 eV, is highest (2.22) at +1.20 eV. It stays above half of that from +0.58 to +1.48 eV. Within 1.5 eV of the Fermi level it is lowest (0.33) at −0.20 eV.", "The remaining notes are on the crystal's structure and ground state.", "Against the structure on which the magnetic orders were first compared, the lowest one's relaxation strains the crystal by up to 1.7% and shifts atoms by up to 0.05 Å."]}, "run_times": {"this_property": ["Our DFT code, r²SCAN single point with density of states (12 atoms, 9×9×9 k-mesh, 17×17×17 k-mesh for the density of states, spin-polarised): 49 s on 16 vCPUs (AMD EPYC)."]}}